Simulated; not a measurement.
{"formula": "ScGa3N4", "space_group": "Cm", "property": "pair of antisites", "of": {"defect": "Ga and Sc on each other's sites", "charge": 0}, "method": {"name": "r²SCAN supercell, relaxed in a fixed cell", "program": "dft", "known_error": "It wasn't checked against measurement; in seven tests a larger cell changed it by up to 0.34 eV, and may change it by more where the two atoms aren't neighbours or leave their sites."}, "notes": ["Two nearby atoms of unlike elements, from among Ga and Sc, were exchanged in a supercell of 80 atoms that repeats every 10.1 Å, and all atoms were relaxed in the fixed cell.", "Only the neutral defect was calculated, though in a crystal with a gap a charged one may cost less.", "An element's sites are numbered in the order in which the structure lists them.", "The remaining notes are on the crystal's structure and ground state.", "The gap in r²SCAN is typically 20 to 30% too narrow, by our tests."], "values": {"energy_to_exchange_two_nearby_atoms_eV": -0.42}, "structure": {"cell": {"a": 11.922, "b": 3.263, "c": 5.664, "beta": 118.33}, "sites": [["Sc", "2a", 0, 0, 0], ["Ga", "2a", 0.2433, 0, 0.9038], ["Ga", "2a", 0.4974, 0, 0.4916], ["Ga", "2a", 0.7493, 0, 0.4161], ["N", "2a", 0.057, 0, 0.7067], ["N", "2a", 0.3067, 0, 0.3015], ["N", "2a", 0.5645, 0, 0.242], ["N", "2a", 0.8014, 0, 0.8011]], "relaxed_in": "r²SCAN", "starting_structure": "an ordered model of a disordered alloy, made by putting other elements into a structure from the Materials Project or the Crystallography Open Database and relaxing it with the learned potential PET-OMat"}, "ground_state": {"method": "r²SCAN", "program": "dft", "energy_above_hull_meV_per_atom": 135, "magnetic_order": "none"}, "notes_on_the_results": {"notes": ["The cheapest pair is Ga3–Sc (3.24 Å), whose exchange takes −0.42 eV. Since that is below zero, the crystal is lower with some atoms exchanged than in this order.", "The mean distance to the atoms that were nearest to each site goes from 1.97 to 2.09 Å with Sc on Ga3's site (4 N) and from 2.06 to 1.94 Å with Ga on Sc's site (4 N).", "The crystal's gap in r²SCAN is 2.58 eV, and the swap leaves no level deep in it, and no free electrons or holes.", "A learned potential (PET-OMat) gave DFT its first guesses, and found no other low minimum by pushing the atoms around this pair, leaving aside any in which it goes back. Also relaxed: Ga1–Sc (3.20 Å), 0.04 eV higher; Ga2–Sc (3.30 Å), 0.04 eV higher; Ga1–Sc (3.28 Å), 0.05 eV higher; Ga3–Sc (3.22 Å), 0.06 eV higher; Ga2–Sc (3.24 Å), 0.06 eV higher."]}, "run_times": {"this_property": ["The learned potential PET-OMat, relaxations of a supercell with an antisite pair (80 atoms, 6 defect positions): 28 s on 16 vCPUs (AMD EPYC).", "r²SCAN relaxation in a fixed cell, 7 runs (80 atoms, 9 k-points, 4 steps): 27 to 44 s each on 16 vCPUs (AMD EPYC), summing to 3.9 min.", "r²SCAN single point, 18 runs (80 atoms): from 32 s (9 k-points, spin-polarised) to 91 s (3×3×3 k-mesh) on 16 vCPUs (AMD EPYC), summing to 15 min.", "r²SCAN single point, 2 runs (8 atoms): 7 s (90 k-points) and 10 s (270 k-points) on 4 vCPUs (AMD EPYC).", "Together these used 5.2 vCPU-hours.", "Its runs, timed or not, include those on the perfect crystal."]}}